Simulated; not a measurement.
{"formula": "Ag2VO(P2O7)", "space_group": "P2_1/c", "property": "orbital make-up of the electronic states", "method": {"name": "r²SCAN+U (U = 1 eV on V), with Löwdin's projections of the states", "program": "our DFT code", "known_error": "In our tests on eleven compounds of Cr to Ni, VASP's U, which acts on other orbitals than our DFT code's, gave the d states 1 to 9 points more of the valence edge, in one made the lowest empty state another band's, and moved the d states' centre up by up to 0.4 eV and the anion's p down by up to 0.6 in the five where those were compared, while another choice of orbitals often changes a share by 10 to 60% of itself."}, "notes": ["Our DFT code projects the states on free atoms' orbitals, made orthogonal by Löwdin's method, and our own script averages over energy, so counts and shares are approximate.", "A shell's centre is the mean energy of the middle 80% of its filled states, over all its element's atoms, and its marks are the means around their 10% and 90% points. Its count includes its share of the bonds, so a formally empty shell has one too.", "Energies are from the valence-band top, and states are counted down to −12 eV. A shell may have gaps between its marks, so its centre is a mean and needn't be a level. Weight in a distant band can pull a mark far out, and the centre too.", "The U lowers the filled states of the shell that it acts on and raises the empty ones, so these figures depend on its size.", "The shares of the highest filled and the lowest empty state are means over any states that are degenerate with them. Those within 0.3 eV can differ, since a flatter band nearby can outweigh that state.", "The rest of the states lies in shells that aren't named, such as most elements' outer s, or in no orbital, as between the atoms. Most metals' empty p shells aren't projected on, so their neighbours' counts and shares take in part of that weight.", "The remaining notes are on the crystal's structure and ground state.", "r²SCAN+U can choose the wrong magnetic order, or give one to a crystal that really has none.", "A U can give moments to a compound with one d electron that really has none, as it does the metal SrVO₃, and VO₂, whose ions really pair."], "caution": "Some of these results are doubtful; see the notes after them.", "structure": {"cell": {"a": 7.669, "b": 13.746, "c": 6.278, "beta": 99.32}, "sites": [["Ag", "4e", 0.0323, 0.1448, 0.4246], ["Ag", "4e", 0.45, 0.2096, 0.3507], ["V", "4e", 0.2752, 0.5776, 0.7341], ["P", "4e", 0.1381, 0.1265, 0.965], ["P", "4e", 0.328, 0.5209, 0.2509], ["O", "4e", 0.0366, 0.6405, 0.6873], ["O", "4e", 0.1307, 0.0531, 0.1436], ["O", "4e", 0.2157, 0.2235, 0.0487], ["O", "4e", 0.2175, 0.5415, 0.0301], ["O", "4e", 0.2781, 0.5911, 0.4179], ["O", "4e", 0.2766, 0.0866, 0.8161], ["O", "4e", 0.3954, 0.6728, 0.8174], ["O", "4e", 0.4759, 0.0195, 0.2589]], "relaxed_in": "r²SCAN+U (U = 1 eV on V)", "starting_structure": "a measured one from the Crystallography Open Database"}, "values": {"filled_shells": {"Ag 4d": {"electrons_per_atom": 9.9, "centre_eV": -1.58, "lower_mark_eV": -3.5, "upper_mark_eV": -0.7}, "V 3d": {"electrons_per_atom": 3.0, "centre_eV": -3.17, "lower_mark_eV": -6.7, "upper_mark_eV": -0.2}, "P 3p": {"electrons_per_atom": 1.1, "centre_eV": -6.7, "lower_mark_eV": -10.1, "upper_mark_eV": -3.5}, "O 2p": {"electrons_per_atom": 5.0, "centre_eV": -4.3, "lower_mark_eV": -7.7, "upper_mark_eV": -1.7}}, "shares_within_0.3_eV_of_the_valence_band_top_percent": {"V 3d": 38, "O 2p": 30, "Ag 4d": 29, "P 3p": 1, "the rest": 3}, "shares_within_0.3_eV_of_the_conduction_band_bottom_percent": {"V 3d": 68, "O 2p": 22, "Ag 4d": 2, "P 3p": 1, "the rest": 7}, "shares_of_the_highest_filled_state_percent": {"V 3d": 60, "O 2p": 32, "Ag 4d": 6, "the rest": 2}, "shares_of_the_lowest_empty_state_percent": {"V 3d": 69, "O 2p": 18, "Ag 4d": 2, "P 3p": 1, "the rest": 10}, "other_spins_edge_below_the_valence_band_top_eV": 0.12, "other_spins_edge_above_the_conduction_band_bottom_eV": 0.04, "top_and_bottom_have_opposite_spins": false}, "ground_state": {"method": "r²SCAN+U", "program": "our DFT code", "energy_above_hull_meV_per_atom": 0, "magnetic_order": "ferrimagnetic", "kind_of_order_is_decided_in_this_method": false}, "notes_on_the_results": {"notes": ["What a shell has below the lowest energy that is counted, as in the 2s bands of N, O and F, is left out, so its count can be short. That limit may run through a band here, so the marks and centres of P 3p may depend on it.", "The remaining notes are on the crystal's structure and ground state.", "The magnetic order is undecided, since the lowest states are too close to rank with confidence.", "The gap depends on the order: in r²SCAN+U and on the same k-points, another state, with opposed spins and no net moment, has a gap that is 0.18 eV wider.", "The electrons with a U may settle in several states, and this is the lowest that a search found in this cell."]}, "run_times": {"this_property": ["Our DFT code, r²SCAN+U single point with density of states (52 atoms, 48 k-points, 288-point k-mesh for the density of states, spin-polarised): 20 min on 16 vCPUs (AMD EPYC)."]}}